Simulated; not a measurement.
{"material": "amorphous Zr₀.₆Ge₀.₄O₂ on 3C-SiC", "family": "amorphous insulators on silicon, germanium and other cubic channels", "design": {"channel": "3C-SiC", "host": "Zr", "guest": "Ge", "share": 0.4, "nitrogen": 0}, "what": "one cell of amorphous Zr₀.₆Ge₀.₄O₂", "formula": "Zr21Ge14O70", "method": "Quenched from the melt with the learned potential PET-MAD, which also gave the vibrations, and relaxed with its cell in r²SCAN (our DFT code). The gap with vibrations is from one snapshot, so its difference from the gap at rest is noisy. A gap is at Γ. It passes over one filled level for every 20 anions, and up to as many empty ones that are spread over fewer than ten atoms. The optical permittivity is from r²SCAN in VASP.", "check_against_measurements": {"summary": "This method failed its check, against internal photoemission from one group on 12 channels and photoemission from seven groups on silicon. Between channels, a change in the insulator's conduction edge over the channel's valence edge was 0.68 eV off (root mean square), where 0.5 was allowed and predicting no change gives 0.70. A change of insulator was 0.69 eV off for electrons, against 0.64, and 0.87 for holes, against 0.92. Without silica, both were about twice as far off as predicting no change. Against internal photoemission, the conduction edges of insulators other than silica lay 0.5 eV too low on silicon, on average, and 0.5 eV too high on germanium. Barriers for holes were 0.7 eV too high on average, and Al₂O₃'s and HfO₂'s on silicon 0.9 to 2.3 eV too high. Nine of the alloy channels weren't compared, SiGe among them. The channel's gap, which the barrier for electrons subtracts, is unchecked, as are the density, the permittivity and the bonds.", "properties": {}}, "caveats": ["By our own rule, a cell is partly crystallised if its cations' strongest Bragg peak is over half a perfect crystal's. Glassy ones have 0.15 to 0.4 of it, and some lie between.", "The hybrid's gaps of these glasses can miss those of real films by about 2 eV either way. Silica's is 9.9 eV against a measured 8.9 (Afanas'ev and Stesmans, 2000)."], "quench_ps": 13.8, "partly_crystallised": false, "density_g_cm3": 4.596, "optical_permittivity_zz": 3.655, "gap_ev": {"r2scan": 4.245, "hse06": 5.355, "dielectric_dependent_pbe0": 6.343, "dielectric_dependent_pbe0_with_vibrations": 5.693}, "cations": {"Ge": {"anions_around": 4.214, "median_bond_angstrom": 1.765}, "Zr": {"anions_around": 6.333, "median_bond_angstrom": 2.135}}, "largest_force_left_ev_angstrom": 0.029, "structure_from_learned_potential": {"lattice_angstrom": [[11.454, 0.0, 0.0], [0.0, 11.454, 0.0], [0.0, 0.0, 11.454]], "sites_fractional": [["O", 0.6211, 0.1275, 0.2326], ["O", 0.1636, 0.5548, 0.4806], ["O", 0.549, 0.0335, 0.8219], ["O", 0.9837, 0.1989, 0.6617], ["O", 0.5569, 0.6023, 0.9229], ["O", 0.9428, 0.4381, 0.679], ["O", 0.3887, 0.508, 0.5131], ["Zr", 0.3009, 0.8442, 0.9526], ["Zr", 0.76, 0.7752, 0.1699], ["O", 0.8172, 0.4126, 0.0803], ["Zr", 0.7752, 0.8955, 0.6527], ["O", 0.9946, 0.8417, 0.9579], ["O", 0.2067, 0.9946, 0.5351], ["Zr", 0.0709, 0.5508, 0.6457], ["Zr", 0.5132, 0.6213, 0.5353], ["O", 0.3669, 0.2262, 0.9065], ["Ge", 0.3161, 0.0432, 0.6264], ["O", 0.4161, 0.1128, 0.5308], ["O", 0.7892, 0.0506, 0.7752], ["O", 0.3943, 0.4443, 0.8643], ["Ge", 0.8107, 0.6563, 0.4697], ["Ge", 0.4312, 0.5935, 0.84], ["Zr", 0.4653, 0.0785, 0.1438], ["O", 0.0435, 0.5597, 0.0203], ["O", 0.6242, 0.3692, 0.9714], ["O", 0.3824, 0.9131, 0.6706], ["Zr", 0.2292, 0.1135, 0.9231], ["O", 0.7614, 0.8967, 0.0418], ["O", 0.3465, 0.3853, 0.3245], ["O", 0.2105, 0.9481, 0.8626], ["Ge", 0.0546, 0.5312, 0.3584], ["O", 0.4813, 0.7601, 0.4136], ["O", 0.7529, 0.302, 0.7485], ["O", 0.1493, 0.1735, 0.0756], ["Zr", 0.9637, 0.2021, 0.0611], ["O", 0.1341, 0.3949, 0.3481], ["Ge", 0.1315, 0.7616, 0.2159], ["O", 0.1923, 0.7626, 0.0753], ["O", 0.8068, 0.5402, 0.8558], ["Ge", 0.0254, 0.2274, 0.8004], ["O", 0.1603, 0.2782, 0.846], ["O", 0.3471, 0.9965, 0.0374], ["O", 0.4595, 0.6381, 0.6992], ["Zr", 0.9326, 0.7012, 0.8942], ["Zr", 0.694, 0.5373, 0.0009], ["Ge", 0.5014, 0.3872, 0.3302], ["Ge", 0.2646, 0.4284, 0.4583], ["O", 0.4071, 0.9883, 0.3005], ["O", 0.3708, 0.6324, 0.1494], ["O", 0.54, 0.5354, 0.3532], ["Zr", 0.2113, 0.2928, 0.2045], ["O", 0.0406, 0.3496, 0.1354], ["Zr", 0.7477, 0.0867, 0.3558], ["Zr", 0.4453, 0.3347, 0.01], ["O", 0.7966, 0.2291, 0.4414], ["O", 0.5602, 0.3639, 0.1895], ["O", 0.7703, 0.7055, 0.3327], ["O", 0.0457, 0.0221, 0.3282], ["O", 0.2886, 0.4162, 0.0822], ["O", 0.6224, 0.9808, 0.4308], ["O", 0.5759, 0.84, 0.2211], ["O", 0.8306, 0.6596, 0.0473], ["Zr", 0.66, 0.1628, 0.8395], ["Ge", 0.5052, 0.9012, 0.7602], ["O", 0.0176, 0.1055, 0.8961], ["O", 0.9325, 0.5251, 0.2609], ["O", 0.7873, 0.1614, 0.9773], ["O", 0.6383, 0.1564, 0.6349], ["O", 0.2146, 0.8419, 0.3077], ["O", 0.471, 0.3089, 0.6862], ["Ge", 0.522, 0.9012, 0.3562], ["Zr", 0.2997, 0.3326, 0.7357], ["O", 0.9518, 0.5812, 0.4744], ["O", 0.8428, 0.1949, 0.1993], ["O", 0.2681, 0.1375, 0.7327], ["O", 0.8143, 0.9429, 0.272], ["O", 0.821, 0.0224, 0.5333], ["O", 0.9411, 0.3245, 0.8925], ["Zr", 0.8728, 0.9649, 0.9308], ["O", 0.9645, 0.0251, 0.0921], ["O", 0.2312, 0.1704, 0.3177], ["Zr", 0.6972, 0.2524, 0.1158], ["O", 0.3026, 0.6535, 0.9094], ["Zr", 0.8177, 0.1826, 0.6026], ["O", 0.983, 0.8039, 0.2106], ["O", 0.5619, 0.1682, 0.0173], ["O", 0.4571, 0.8185, 0.8782], ["O", 0.6117, 0.8438, 0.6675], ["O", 0.8479, 0.7716, 0.5618], ["Zr", 0.218, 0.0094, 0.3672], ["Ge", 0.9589, 0.9572, 0.2274], ["Zr", 0.5038, 0.6673, 0.2422], ["Ge", 0.851, 0.4089, 0.7946], ["O", 0.0362, 0.6697, 0.7598], ["Ge", 0.5149, 0.2225, 0.5711], ["O", 0.6383, 0.6357, 0.1416], ["O", 0.2035, 0.4822, 0.7202], ["O", 0.143, 0.6106, 0.2448], ["O", 0.3781, 0.2212, 0.1468], ["O", 0.5546, 0.2944, 0.4391], ["Ge", 0.9531, 0.4776, 0.1183], ["O", 0.6865, 0.5928, 0.5364], ["Zr", 0.229, 0.5763, 0.0534], ["O", 0.8327, 0.8265, 0.8089], ["O", 0.2529, 0.3184, 0.5614]]}, "structure_after_r2scan": {"lattice_angstrom": [[11.459, 0.148, -0.205], [0.148, 11.441, 0.656], [-0.205, 0.656, 11.212]], "sites_fractional": [["O", 0.622, 0.1208, 0.2451], ["O", 0.164, 0.5539, 0.4627], ["O", 0.568, 0.0388, 0.8527], ["O", 0.9769, 0.2277, 0.6508], ["O", 0.5501, 0.6129, 0.8944], ["O", 0.9427, 0.4663, 0.6695], ["O", 0.3898, 0.4834, 0.5123], ["Zr", 0.313, 0.8545, 0.9475], ["Zr", 0.8154, 0.7324, 0.1589], ["O", 0.8144, 0.4079, 0.0744], ["Zr", 0.7558, 0.8827, 0.6266], ["O", 0.002, 0.8314, 0.946], ["O", 0.2212, 0.967, 0.5638], ["Zr", 0.0744, 0.569, 0.6263], ["Zr", 0.5133, 0.5929, 0.5253], ["O", 0.3514, 0.2317, 0.9159], ["Ge", 0.3103, 0.0336, 0.6621], ["O", 0.4194, 0.0908, 0.5662], ["O", 0.7984, 0.0789, 0.7877], ["O", 0.391, 0.4471, 0.8549], ["Ge", 0.7988, 0.639, 0.4645], ["Ge", 0.4176, 0.597, 0.8201], ["Zr", 0.4671, 0.065, 0.1511], ["O", 0.0584, 0.5636, 0.9966], ["O", 0.6136, 0.3796, 0.9697], ["O", 0.3775, 0.9161, 0.7622], ["Zr", 0.2145, 0.1161, 0.9375], ["O", 0.7857, 0.8718, 0.0452], ["O", 0.3354, 0.3884, 0.3175], ["O", 0.1902, 0.9613, 0.8796], ["Ge", 0.0522, 0.5326, 0.3417], ["O", 0.4947, 0.7446, 0.4104], ["O", 0.7444, 0.3219, 0.7223], ["O", 0.1372, 0.1728, 0.0895], ["Zr", 0.9518, 0.2097, 0.061], ["O", 0.1228, 0.3912, 0.3465], ["Ge", 0.1516, 0.7657, 0.2148], ["O", 0.2029, 0.7727, 0.0704], ["O", 0.7928, 0.553, 0.829], ["Ge", 0.0168, 0.2472, 0.7937], ["O", 0.1518, 0.2899, 0.8411], ["O", 0.3429, 0.999, 0.0438], ["O", 0.4431, 0.643, 0.6722], ["Zr", 0.9466, 0.7047, 0.8649], ["Zr", 0.6878, 0.5399, 0.9789], ["Ge", 0.4902, 0.3904, 0.3238], ["Ge", 0.2593, 0.421, 0.4522], ["O", 0.4083, 0.9969, 0.3354], ["O", 0.3906, 0.6393, 0.1378], ["O", 0.5364, 0.5343, 0.3403], ["Zr", 0.2046, 0.2867, 0.2073], ["O", 0.0326, 0.3544, 0.1293], ["Zr", 0.7602, 0.077, 0.3603], ["Zr", 0.436, 0.333, 0.0157], ["O", 0.783, 0.2276, 0.4321], ["O", 0.5485, 0.3638, 0.1864], ["O", 0.742, 0.6955, 0.3224], ["O", 0.0539, 0.0017, 0.3371], ["O", 0.286, 0.4202, 0.0803], ["O", 0.6417, 0.9449, 0.4505], ["O", 0.5434, 0.8745, 0.2143], ["O", 0.8532, 0.6293, 0.0234], ["Zr", 0.6558, 0.1817, 0.8355], ["Ge", 0.529, 0.9028, 0.816], ["O", 0.0113, 0.1192, 0.8993], ["O", 0.934, 0.5513, 0.2295], ["O", 0.7759, 0.1826, 0.9827], ["O", 0.6411, 0.1484, 0.6382], ["O", 0.2308, 0.8386, 0.3104], ["O", 0.4806, 0.282, 0.7105], ["Ge", 0.5258, 0.8947, 0.3693], ["Zr", 0.3004, 0.3303, 0.7392], ["O", 0.9496, 0.5868, 0.4516], ["O", 0.8448, 0.1818, 0.2068], ["O", 0.2593, 0.14, 0.7445], ["O", 0.8239, 0.9313, 0.2898], ["O", 0.8333, 0.0224, 0.5427], ["O", 0.9295, 0.3366, 0.8814], ["Zr", 0.8854, 0.9647, 0.9246], ["O", 0.96, 0.0222, 0.0907], ["O", 0.2204, 0.1657, 0.3418], ["Zr", 0.6907, 0.2541, 0.1199], ["O", 0.3035, 0.6679, 0.8947], ["Zr", 0.8136, 0.1848, 0.6027], ["O", 0.9973, 0.7982, 0.2155], ["O", 0.5533, 0.1772, 0.0276], ["O", 0.4913, 0.827, 0.9509], ["O", 0.604, 0.8511, 0.7028], ["O", 0.8229, 0.7503, 0.5552], ["Zr", 0.2254, 0.998, 0.3878], ["Ge", 0.9606, 0.9505, 0.2356], ["Zr", 0.5275, 0.6861, 0.2192], ["Ge", 0.8369, 0.4266, 0.77], ["O", 0.048, 0.6906, 0.731], ["Ge", 0.5063, 0.2116, 0.5829], ["O", 0.6587, 0.6457, 0.1169], ["O", 0.2067, 0.4863, 0.7024], ["O", 0.1534, 0.6099, 0.2324], ["O", 0.3696, 0.2086, 0.1593], ["O", 0.5379, 0.2891, 0.4446], ["Ge", 0.9483, 0.4888, 0.0907], ["O", 0.6901, 0.5571, 0.5389], ["Zr", 0.2356, 0.5863, 0.0518], ["O", 0.8371, 0.8406, 0.7906], ["O", 0.2557, 0.3059, 0.5652]]}, "run_times": ["r²SCAN and HSE06 on the channel's crystal in our DFT code (8 atoms): 9 s on 16 vCPUs (AMD EPYC).", "melt, quench and vibrations of the glass with PET-MAD, 6 runs (105 atoms): 1,960 to 2,184 s each on 4 vCPUs (AMD EPYC).", "r²SCAN relaxation of the glass in our DFT code, 6 runs (105 atoms): 187 to 581 s each on 16 vCPUs (AMD EPYC, Intel Xeon).", "levels of the glass in our DFT code, once with HSE06 and twice with dielectric-dependent PBE0, 6 runs (105 atoms): 316 to 490 s each on 16 vCPUs (AMD EPYC).", "melt and quench of the insulator on the channel with PET-MAD, 10 runs (234 atoms): 622 to 1,656 s each on 16 vCPUs (AMD EPYC, Intel Xeon).", "r²SCAN relaxation of the stack in our DFT code, 10 runs (234 atoms): 103 to 192 s each on 16 vCPUs (AMD EPYC)."]}